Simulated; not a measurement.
{"formula": "InP", "space_group": "P4_2/mnm", "property": "spin–orbit splittings at the band edges", "method": {"name": "r²SCAN with spin–orbit coupling", "program": "dft", "known_error": "In our tests on 11 semiconductors with no atom heavier than tellurium, r²SCAN's split-off energies were typically 5% under the measured ones (in Carrier and Wei, arXiv:cond-mat/0403409), while its gaps are usually too narrow, and its spin splittings have had only one test against measurement (Sakano et al., arXiv:1205.3005)."}, "notes": ["The bands, and so the gap, were made self-consistent with spin–orbit coupling, with no atom moved.", "The crystal has an inversion, which with time reversal keeps every level twofold, so no band's spins are split.", "The remaining notes are on the crystal's structure and ground state.", "The gap in r²SCAN+rVV10 is typically 20 to 30% too narrow, by our tests."], "caution": "Some of these results are doubtful; see the notes after them.", "structure": {"cell": {"a": 7.168, "c": 4.18}, "sites": [["In", "4f", 0.1779, 0.1779, 0], ["P", "4g", 0.182, 0.818, 0]], "relaxed_in": "r²SCAN+rVV10", "starting_structure": "a calculated one from the Alexandria database"}, "values": {"r²SCAN_gap_without_the_coupling_eV": 1.23, "r²SCAN_gap_with_the_coupling_eV": 1.2, "valence_top_at": "Γ", "conduction_bottom_at": "Γ", "valence_spin_splitting_meV": 0, "valence_spin_splitting_coefficient_α_eV_Å": 0, "conduction_spin_splitting_meV": 0, "conduction_spin_splitting_coefficient_α_eV_Å": 0}, "measured": ["Measured on InP (zincblende, F-43m): band gap 1.34 eV (300 K, direct).", "Measured on InP (F-43m): band gap 1.35 eV (300 K).", "Measured on InP (phase not stated): band gap 1.34 eV (ion-implanted)."], "ground_state": {"method": "r²SCAN+rVV10", "program": "dft", "energy_above_hull_meV_per_atom": 79, "magnetic_order": "none"}, "notes_on_the_results": {"notes": ["Without the coupling, the valence edge at Γ has three levels within 102 meV. With it, the second pair of levels there lies 41 meV lower than the first, and the third 150 meV lower. The closest fit to one threefold level has a split-off energy of 88 meV. That doesn't count as a value, since without the coupling another level lies only 132 meV beyond them, and may be among those pairs.", "Without the coupling, the conduction edge isn't a threefold level that lies clear of the other bands, so it gets no split-off energy.", "The remaining notes are on the crystal's structure and ground state.", "The crystal lies 79 meV per atom above another structure of this formula, a measured one (COD 9008852) in space group F-43m."]}, "run_times": {"this_property": ["r²SCAN single point, 2 runs (8 atoms): 6 s (48 k-points) and 7 s (180 k-points) on 4 vCPUs (AMD EPYC).", "r²SCAN single point with band energies, 2 runs (8 atoms, 48 k-points): 8 s (bands at 47 k-points) and 8 s (bands at 3 k-points) on 4 vCPUs (AMD EPYC).", "r²SCAN+SOC single point with band energies (8 atoms, 48 k-points, with a search for the band edges over many further k-points): 8 s on 16 vCPUs (AMD EPYC).", "Together these used 4.1 vCPU-minutes."]}}